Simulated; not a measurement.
{"series": "Knocking atoms off Si(100)-(2×1), with one H on each dimer atom, then modified (H replaced by Br: 6 in the cell, or 5.1 per nm²), along the normal", "what_changes": "the kicked atoms", "about": "These values are gathered from the members' own records, and the series may have further members that aren't given here. A pair of members is compared in the methods that have both. The methods disagree on it if two put it in opposite orders, each by more than any stated margin, and it's otherwise too close to tell if one is within that margin. Signs are counted likewise. A percentage is null where the mean size is within the margin. Agreement between methods doesn't show that they're right.", "quantities": [{"quantity": "the least kick that takes it off, in eV", "methods_and_checks": ["Molecular dynamics in r²SCAN in VASP, on few k-points, with each threshold found to within 3%. Where surfaces are compared, each has one site, chosen for its few bonds to the host, and beside a foreign atom if any is. It needn't be the easiest site. A group's atoms all get the same velocity, and the threshold for a recoil of just one of them could be quite different. A sample was searched again in other functionals. Three thresholds in r²SCAN were checked against electron-beam damage. A threshold's largest part is the energy to free an atom, which was checked by 24 elements' cohesive energies, without zero-point or spin–orbit terms. In r²SCAN those are a mean of 0.36 eV (6%) off, and the differences between elements 0.51 eV (25%), of which 94% have the right sign. The three thresholds meet the marks that were set beforehand, but those differences miss theirs, of 20%, so a comparison between elemental solids is rough."], "members": [{"member": "Br from atom 74, with 1 bond to Si", "r²SCAN": 4.81}, {"member": "SiBr from atom 64, with 3 bonds to Si", "note": "A weaker kick tears the group apart, so this doesn't show how strongly its leading atom is held. Its own record lists doubts.", "r²SCAN": 17.1}]}, {"quantity": "the frozen removal energy, in eV", "methods_and_checks": ["In VASP, on few k-points. The energy to take the kicked atoms far away with every atom frozen, theirs and the slab's, as single points on the r²SCAN structure. The slab and the free atoms are each neutral, and each the lowest that a few starting spins led to. The other methods start from r²SCAN's electronic states, and only rVV10 has long-range dispersion. Nothing relaxes, so it's more than a desorption energy. It can't be measured."], "members": [{"member": "Br from atom 74, with 1 bond to Si", "r²SCAN": 3.59, "r²SCAN+rVV10": 3.73, "PBEsol": 3.79, "RPBE": 3.19, "HSE06": 3.52}, {"member": "SiBr from atom 64, with 3 bonds to Si", "note": "Its own record lists doubts.", "r²SCAN": 6.23, "r²SCAN+rVV10": 6.52, "PBEsol": 6.17, "RPBE": 5.35, "HSE06": 6.27}], "agreement": {"margin": 0.1, "all methods": {"on_each_member's_sign": {"agree": 2, "disagree": 0}, "on_each_pair's_order": {"agree": 1, "disagree": 0}}, "r²SCAN+rVV10 against r²SCAN": {"on_each_member's_sign": {"agree": 2, "disagree": 0}, "on_each_pair's_order": {"agree": 1, "disagree": 0}, "mean_difference": 0.215, "mean_absolute_difference_as_percent_of_the_mean_size": 4.4, "mean_absolute_difference_in_changes_between_members_as_percent_of_their_mean_size": 5.7}, "PBEsol against r²SCAN": {"on_each_member's_sign": {"agree": 2, "disagree": 0}, "on_each_pair's_order": {"agree": 1, "disagree": 0}, "mean_difference": 0.07, "mean_absolute_difference_as_percent_of_the_mean_size": 2.6, "mean_absolute_difference_in_changes_between_members_as_percent_of_their_mean_size": 9.8}, "RPBE against r²SCAN": {"on_each_member's_sign": {"agree": 2, "disagree": 0}, "on_each_pair's_order": {"agree": 1, "disagree": 0}, "mean_difference": -0.64, "mean_absolute_difference_as_percent_of_the_mean_size": 13.0, "mean_absolute_difference_in_changes_between_members_as_percent_of_their_mean_size": 18.2}, "HSE06 against r²SCAN": {"on_each_member's_sign": {"agree": 2, "disagree": 0}, "on_each_pair's_order": {"agree": 1, "disagree": 0}, "mean_difference": -0.015, "mean_absolute_difference_as_percent_of_the_mean_size": 1.1, "mean_absolute_difference_in_changes_between_members_as_percent_of_their_mean_size": 4.2}}}]}